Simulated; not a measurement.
{"formula": "NiS6F2", "space_group": "C2/m", "property": "surface energy and band edges", "of": {"face": "(1 1 1)", "terminations": ["F (out of SF), with Ni at 0.46 Å, F (out of SF) at 0.93 Å and S at 2.05 Å beneath it as cut", "S, with S at 0.46 Å, S (out of SF) at 0.86 Å, S (out of SF) at 1.81 Å and S at 2.21 Å beneath it as cut"]}, "method": {"name": "r²SCAN+rVV10 on a slab, with HSE06 for the band edges that are marked so", "program": "dft", "known_error": "In our tests on ten faces, ionisation energies were on average 0.4 eV off in HSE06 and 0.8 in r²SCAN, and up to 1.1 and 1.7 too low (MgO), and seven faces' affinities 0.3 and 0.4 eV off on average, and up to 0.9 and 1.2; the surface energy is untested."}, "notes": ["The slab has no spin, so any moment that Ni would take up at the face is left out.", "The band edges are the crystal's own, and leave out the face's states in the gap, which either side may hold.", "Layers, chains or molecules can stay where the learned potential left them, with forces under the limit, so the outer atoms' moves are unsure.", "The cut isn't flat, but goes round some atoms.", "The cut breaks 3.5 Ni–S (2.19 Å) bonds per nm², for the two new faces together.", "The slab's two sides differ, so its energy and stress are their means, and any pair of numbers is in the order of the terminations.", "The slab is bare and stoichiometric. A learned potential (PET-OMat) chose its cut and starting positions, from which r²SCAN+rVV10 relaxed it, with its middle held. A reconstruction may have been missed.", "The remaining notes are on the crystal's structure and ground state.", "The gap in r²SCAN+rVV10 is typically 20 to 30% too narrow, by our tests."], "caution": "Some of these results are doubtful; see the notes after them.", "structure": {"cell": {"a": 7.801, "b": 11.214, "c": 4.044, "beta": 108.67}, "sites": [["Ni", "2a", 0, 0, 0], ["S", "4i", 0.2446, 0, 0.4552], ["S", "8j", 0.1214, 0.3534, 0.6883], ["F", "4g", 0, 0.1592, 0]], "relaxed_in": "r²SCAN+rVV10", "starting_structure": "a calculated one from the Open Quantum Materials Database", "slab": {"atoms": 54, "thickness_A": 17.5, "surface_cell": {"a": 6.83, "b": 8.55, "gamma": 79.0}}}, "values": {"mean_surface_energy_J_per_m2": 0.41, "ionisation_energy_eV": [6.1, 5.25], "electron_affinity_eV": [4.94, 4.09], "ionisation_energy_hse06_eV": [6.62, 5.79], "electron_affinity_hse06_eV": [4.03, 3.2], "empty_surface_states_below_conduction_bottom_eV": 0.51, "mean_tensile_surface_stress_averaged_over_directions_N_per_m": 0.1, "outer_atoms_move_out_from_slab_middle_A": [{"F": -1.54}, {"S": 0.1}]}, "ground_state": {"method": "r²SCAN+rVV10", "program": "dft", "energy_above_hull_meV_per_atom": 211, "magnetic_order": "none"}, "notes_on_the_results": {"notes": ["Relaxing forms new Ni–F bonds of 1.88 Å.", "It moves F atoms by up to 2.9 Å, so the values are of a face that has rearranged, and may no longer end as it was cut.", "The band edges in HSE06 rest on its gap for the crystal, of 2.60 eV. If this gap lies between the filled and the empty d levels of Ni, HSE06 may overstate it, since in pyrite it sets such levels over 1 eV farther apart than GW does (Zhang and Jiang, 2021, Front. Chem. 9, 747972).", "The remaining notes are on the crystal's structure and ground state.", "The crystal's relaxation began in space group P-1 with 9 atoms in the primitive cell, and ended within 0.03 Å of the higher symmetry of space group C2/m."]}, "run_times": {"this_property": ["The learned potential PET-OMat, first guess at the structure, which DFT may not use (9 atoms): 12 s on 4 vCPUs (AMD EPYC).", "The learned potential PET-OMat, screening and relaxations of candidate slabs, 3 runs (at most 128 atoms): from 47 s (1 face) to 9.8 min (14 faces) on 16 vCPUs, summing to 12 min.", "r²SCAN+rVV10 single point, 9 runs: from 9 s (9 atoms, 240 k-points) to 48 s (54 atoms, 20 k-points, cell with vacuum) on 16 vCPUs (AMD EPYC), summing to 3.1 min.", "r²SCAN+rVV10 single point, 5 runs: from 8 s (9 atoms, 75 k-points) to 23 s (27 atoms, 4 k-points, cell with vacuum) on 4 vCPUs (AMD EPYC), summing to 73 s.", "r²SCAN+rVV10 relaxation in a fixed cell, 6 runs (cell with vacuum): from 15 s (27 atoms, 9 k-points, 7 steps) to 83 s (54 atoms, 12 k-points, 8 steps) on 16 vCPUs (AMD EPYC), summing to 4.0 min.", "r²SCAN+rVV10 single point with band energies, 3 runs (cell with vacuum): from 32 s (45 atoms, 9 k-points, bands at 20 k-points) to 98 s (54 atoms, 20 k-points, bands at 20 k-points) on 16 vCPUs (AMD EPYC), summing to 2.7 min.", "r²SCAN+rVV10 single point with band energies, 2 runs (9 atoms, bands at 1 k-point): 8 s (45 k-points) and 13 s (112 k-points) on 4 vCPUs (AMD EPYC).", "HSE06 single point with band energies (9 atoms, 112 k-points, bands at 5 k-points): 17 s on 16 vCPUs (AMD EPYC).", "HSE06 single point, 3 runs (cell with vacuum): from 15 s (27 atoms, 4 k-points) to 75 s (36 atoms, 6 k-points) on 16 vCPUs (AMD EPYC), summing to 2.0 min.", "Together these used 6.5 vCPU-hours.", "These runs were for 3 cuts of its faces together."]}}